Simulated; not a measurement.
{"formula": "ScZrFe2Ge2C", "space_group": "Cm", "property": "magnetic ground state among collinear orders", "method": {"name": "r²SCAN", "program": "dft", "known_error": "On metals of V to Ni other than oxides and halides in our tests, it told rightly whether a magnet has a net moment or is an antiferromagnet in 82 of 96, made strong magnets' net moments 14% too large on average, and gave moments to 13 of 22 that have no magnetic order. Its competing phases and elements may have used any of our builds. Put on one zero, their energies agreed within 0.13 meV per atom in nine of ten, but about one magnetic run in fifty ended in another state."}, "notes": ["The moments are spins alone, and a site's is that within a sphere whose radius is about 0.4 of its atom's shortest bond.", "A label such as Fe1 counts that element's sites, in the structure's order.", "r²SCAN puts the magnetic metals Cr, Fe and Co too low in energy beside many of their compounds, so one that has been made can seem unstable, most of all where that element is among its competing phases.", "Plain r²SCAN's moments in the antiferromagnetic metals that we tested were about right where the measured ones are large, but 1 to 2 μB too high where those are about 2 μB or less. Plain r²SCAN also gives moments, small or large, to many metals that have no magnetic order."], "caution": "Some of these results are doubtful; see the notes after them.", "structure": {"cell": {"a": 10.312, "b": 3.621, "c": 6.66, "beta": 123.89}, "sites": [["Sc", "2a", 0, 0, 0], ["Zr", "2a", 0.121, 0, 0.5577], ["Fe", "2a", 0.3581, 0, 0.1983], ["Fe", "2a", 0.7638, 0, 0.3595], ["Ge", "2a", 0.4163, 0, 0.6215], ["Ge", "2a", 0.7047, 0, 0.9401], ["C", "2a", 0.5623, 0, 0.2845]], "relaxed_in": "r²SCAN", "starting_structure": "a calculated one from the Open Quantum Materials Database"}, "values": {"magnetic_order": "antiferromagnetic", "kind_of_order_is_decided_in_this_method": true, "net_moment_μB_per_formula_unit": 0.0, "site_moments_μB": {"Fe1": [2.22, -2.22], "Fe2": [2.2, -2.2], "Ge1": [0.03, -0.03]}, "list_of_orders": [{"order": "the ground state's order (spins opposed in none of the Fe1–Fe2 pairs at 2.66 Å, all at 3.57 Å, all at 5.38 Å and none at 5.49 Å)", "energy_meV_per_magnetic_atom": -75}, {"order": "spins opposed in none of the Fe1–Fe2 pairs at 2.66 Å, all at 3.57 Å, none at 5.38 Å and all at 5.49 Å", "energy_meV_per_magnetic_atom": -64}, {"order": "spins opposed in half of the Fe1–Fe2 pairs at 2.66 Å, all at 3.57 Å, half at 5.38 Å and all at 5.49 Å", "energy_meV_per_magnetic_atom": -63}, {"order": "spins opposed in half of the Fe1–Fe2 pairs at 2.66 Å, all at 3.57 Å, half at 5.38 Å and none at 5.49 Å", "energy_meV_per_magnetic_atom": -57}, {"order": "spins opposed in all of the Fe1–Fe2 pairs at 2.66 Å, all at 3.57 Å, none at 5.38 Å and none at 5.49 Å", "energy_meV_per_magnetic_atom": -23}, {"order": "spins opposed in all of the Fe1–Fe2 pairs at 2.66 Å, all at 3.57 Å, all at 5.38 Å and all at 5.49 Å (1.8 μB on Fe)", "energy_meV_per_magnetic_atom": 0}]}, "ground_state": {"method": "r²SCAN", "program": "dft", "energy_above_hull_meV_per_atom": 52}, "notes_on_the_results": {"notes": ["By their coarse meshes of k-points, the list's energies can be several meV off.", "Spins are parallel out to 3.62 Å, and opposed in all of the Fe1–Fe2 pairs at 3.69 Å and in all at 5.17 Å.", "This is the lowest state found from 20 collinear starts. The list's distances and energies, per Fe, are from rougher runs with fewer k-points, on the structure relaxed from parallel spins. With the two compared states relaxed and with the full k-points, this state lies 137 meV per Fe below the state that parallel spins led to. Some spins of a parallel start turned over by themselves, so there is no relaxed parallel state to compare with. The list leaves out further states, from −56 up.", "By our own fit to the orders' energies, the couplings compete. So a non-collinear order, which this search leaves out, may be lower."]}}